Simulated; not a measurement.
{"property": "hyperfine couplings of a paramagnetic defect, as ESR and ENDOR would see them", "host": "orthorhombic Si₂N₂O", "formula": "Si2N2O", "defect": "O on a site of N next to a vacancy of Si", "symbol": "O_N–v_Si", "charge": 0, "spin_S": "1/2", "method": "Every coupling is calculated by DFT, and not measured, in the plane-wave PAW program VASP 6.6.1 (a patched build), with the tensors as in Szász, Hornos, Marsman and Gali (Phys. Rev. B 88, 075202). Each is under its method's name: the screened hybrid HSE06; DD-PBE0, an unscreened hybrid with a share of 1/ε∞ = 0.311 of exact exchange (with ε∞ from r²SCAN in our DFT code); the meta-GGA r²SCAN; or the GGA PBEsol. With less exact exchange a trapped carrier tends to spread further. The cell has 160 sites, on r²SCAN's lattice from our DFT code, with the Γ point alone, a cutoff of 400 eV and the PAW files N, O and Si_GW. The starting structure and the spin came from an earlier search over sites, shapes and spins, in r²SCAN and HSE06 in our DFT code. HSE06 relaxed it at that spin, aiming at forces under 0.05 eV/Å. Each method was then made self-consistent at that one structure and spin, from HSE06's orbitals. The contact term includes VASP's perturbative term for the core's polarisation at N and O, which VASP finds with a GGA's potential in every method. It leaves out the frozen core's polarisation at Si. The calculation is scalar-relativistic, with no spin–orbit coupling, and so has no g shift and no orbital term. It has no vibrations either. Nuclear spins, moments and abundances are from EasySpin's table, after Stone (IAEA INDC(NDS)-0658 and 0650).", "lab_check": "For nuclei other than transition-metal guests' own, the method passed its check against 73 measured couplings of 45 centres: HSE06's median error in a coupling's size was 7%, with 65 within 30%. DD-PBE0's was 7%, r²SCAN's 10% and PBEsol's 19%. HSE06's median error in 16 measured quadrupole couplings' sizes was 8%, and 58 of 71 centres had the point group of their source's model. Signs weren't checked, and many of the measured values were read from abstracts or from others' tables. Another 8 measured centres have no finished calculation.", "known_error": "In tests in HSE06 on a few centres, the largest coupling of the atom with the most spin changed by up to 7% in a cell twice as large (5 centres, in SiC, AlN, Si₃N₄ and HfO₂), by up to 3% with a higher cutoff and finer grids (9 centres), and by under 1% when relaxed further (10). In the first two of those tests, weaker couplings changed by up to 11% and 6%. All of those were at the Γ point. For five more centres in smaller cells of InGaZnO₄, In₂O₃ and ZnO, three of them at a mean-value point, the higher cutoff and finer grids changed none by over 4%. In narrower gaps the spin reaches further, and the errors are larger: for Se⁺ in Si, in PBEsol, 512 sites on a mesh changed the nearest Si's coupling by about 20%, and a weaker one by over a factor of two. Each PAW file was tested on a few small radicals or free ions, against all-electron X2C in PySCF in the same functional, with the coupling's operator by our own code. Each isotope below has VASP's error in a for the worst test with s-like spin, and for the worst with pure p or d spin, whose a comes from polarisation alone, where there was such a test. Those errors are percentages of the all-electron HSE06 value, and a positive one lies on the side away from zero. With p or d spin, much of r²SCAN's and PBEsol's difference from HSE06 in a is this error in the core's treatment, so b and the atoms' spins compare the functionals more fairly. The field gradients weren't tested in that way. Quadrupole couplings of B, Zn, Ga, Ge and In may be somewhat off. Searching 61 defects again, with three times the random moves, found a lower state at 7 of their 183 stable charges (4%).", "definitions": "Couplings are for H = S·A·I, with the state's whole spin S, and include the sign of the isotope's magnetic moment. The isotropic part a is the contact term. The axial part b is half of the dipolar principal value of largest size, so an axial tensor has a + 2b along its axis and a − b across it. At g = 2, 28.0 MHz splits a line by 1 mT. Vzz is the electric field gradient's principal value of largest size, and η is |Vxx − Vyy|/|Vzz|. In the methods other than HSE06, b and Vzz are from the principal values whose axes lie nearest to HSE06's. An atom's spin is the net spin, in electrons, of all the space that is nearer to it than to any other atom, so a vacancy's is shared among its neighbours. The parts by angular momentum are those within its PAW sphere, which misses much of a diffuse orbital and can take in some of a neighbour's. Places are in Å from the defect's middle. They and the axes are in the Cartesian frame of the primitive cell below. A small v is a vacancy.", "structure_in_HSE06": {"in_words": "One Si lies between the sites, with 2 O at 1.66 to 1.78 Å and 3 N at 1.81 to 1.94 Å. One O lies on a 3-fold site of N, with 2 Si at 1.63 Å. A 4-fold site of Si is empty, 1.44 Å from the Si and 4.55 Å from the O. A 4-fold site of Si is empty, 1.86 Å from the Si and 1.89 Å from the O. The two empty sites are 2.94 Å apart. Those two atoms are 3.69 Å apart. Of the host's other atoms, these have drawn together: N–N from 2.79 to 1.39 Å. A host's atom between the sites, with an empty site beside it, has sometimes just swung aside, with its bonds whole.", "atoms_as_element_x_y_z_spin": ["Si 0.56 -1.03 -0.40 0.00", "O -0.87 1.79 1.50 0.00", "N -0.33 -0.14 -1.87 0.54", "O 1.52 0.31 0.28 0.01", "N -0.35 -0.71 -3.14 0.34", "Si -1.17 1.56 3.08 0.00", "Si -1.13 3.16 0.66 0.00", "O 1.82 -1.64 -1.29 0.01", "N -0.66 -2.47 -0.85 0.02", "N -0.15 -1.26 1.25 0.00"]}, "spin_on_all_atoms_by_element": {"HSE06": {"N": 0.9, "O": 0.06, "Si": 0.04}, "DD-PBE0": {"N": 0.91, "O": 0.05, "Si": 0.04}, "r²SCAN": {"N": 0.89, "O": 0.07, "Si": 0.04}, "PBEsol": {"N": 0.86, "O": 0.08, "Si": 0.06}}, "isotopes": {"²⁹Si": {"I": "1/2", "γ/2π_MHz/T": -8.465, "natural_abundance_percent": 4.6832, "tests_on_radicals": {"with s-like spin": {"all_electron_a_in_HSE06_MHz": -416, "VASP's_error_percent": {"HSE06": 1, "r²SCAN": -5, "PBEsol": 2}}, "with pure p spin": {"all_electron_a_in_HSE06_MHz": -145, "VASP's_error_percent": {"HSE06": 3, "r²SCAN": -15, "PBEsol": 8}}, "VASP's_error_in_b_in_HSE06_percent": -1}}, "¹⁷O": {"I": "5/2", "γ/2π_MHz/T": -5.774, "Q_barn": -0.0256, "natural_abundance_percent": 0.038, "tests_on_radicals": {"with s-like spin": {"all_electron_a_in_HSE06_MHz": -275, "VASP's_error_percent": {"HSE06": 3, "r²SCAN": 15, "PBEsol": 6}}, "with pure p spin": {"all_electron_a_in_HSE06_MHz": -58.8, "VASP's_error_percent": {"HSE06": 5, "r²SCAN": 69, "PBEsol": 19}}, "VASP's_error_in_b_in_HSE06_percent": 2}}, "¹⁴N": {"I": "1", "γ/2π_MHz/T": 3.078, "Q_barn": 0.02044, "natural_abundance_percent": 99.632, "tests_on_radicals": {"with s-like spin": {"all_electron_a_in_HSE06_MHz": 127, "VASP's_error_percent": {"HSE06": 2, "r²SCAN": 13, "PBEsol": 5}}, "with pure p spin": {"all_electron_a_in_HSE06_MHz": 26.2, "VASP's_error_percent": {"HSE06": 6, "r²SCAN": 67, "PBEsol": 22}}, "VASP's_error_in_b_in_HSE06_percent": 3}}}, "about_the_shells": "No symmetry was imposed on the runs. The approximate point group has those of the crystal's operations that keep the nearby atoms within 0.07 Å (0.2 Å in a flexible network, if its bonds match), and the main spins and their couplings within 15%, in HSE06 or on a mesh if one was run. Spins and tensors are averaged over it, since the supercell and its k-point often have less symmetry than the defect. Where they split like nuclei by more than that, the group found is too low. A shell is the nuclei of one element that lie about as far from the defect's middle and whose principal values match within about 5% of the largest, by symmetry or by chance. Its values are their mean, and its place, neighbours and axis are those of one of them. Only the defect's own atoms, those with the most spin and the most strongly coupled are given, and none that lies nearly as close to the defect's image in the next cell. The values are for one frozen structure, whose spin can be gathered on fewer atoms than ESR finds. A real centre that hops or tunnels between like distortions shows their average, and one on another of the host's sites may differ.", "approximate_point_group": "C1", "shells": [{"nucleus": "²⁹Si", "count": 1, "role": "the defect's own", "place_Å": "0.56 -1.03 -0.40", "from_the_nearest_atom_with_the_most_spin_Å": 1.93, "neighbours": "2 O at 1.66 to 1.78 Å and 3 N at 1.81 to 1.94 Å", "spin_on_each_atom": {"HSE06": -0.001, "DD-PBE0": -0.002, "r²SCAN": -0.003, "PBEsol": 0.001}, "spin_in_its_sphere_in_HSE06": {"s": -0.001, "p": -0.003}, "isotropic_a_MHz": {"HSE06": 11.0, "DD-PBE0": 12.3, "r²SCAN": 13.2, "PBEsol": 8.23}, "axial_b_MHz": {"HSE06": -1.01, "DD-PBE0": -1.0, "r²SCAN": -0.92, "PBEsol": -0.99}, "principal_values_in_HSE06_MHz": [12.6, 11.5, 9.02], "axis_of_b_in_HSE06": "0.01 -0.32 0.95"}, {"nucleus": "¹⁷O", "count": 1, "role": "the defect's own", "place_Å": "-0.87 1.79 1.50", "from_the_nearest_atom_with_the_most_spin_Å": 3.92, "neighbours": "2 Si at 1.63 Å", "spin_on_each_atom": {"HSE06": 0.0, "DD-PBE0": 0.0, "r²SCAN": 0.0, "PBEsol": 0.0}, "isotropic_a_MHz": {"HSE06": -0.1, "DD-PBE0": -0.11, "r²SCAN": -0.14, "PBEsol": -0.16}, "core's_part_of_a_in_HSE06_MHz": 0.01, "axial_b_MHz": {"HSE06": -0.14, "DD-PBE0": -0.14, "r²SCAN": -0.14, "PBEsol": -0.14}, "principal_values_in_HSE06_MHz": [-0.38, 0.05, 0.03], "axis_of_b_in_HSE06": "-0.09 0.51 0.86", "quadrupole_coupling_eQVzz/h_MHz": {"HSE06": -4.9, "DD-PBE0": -4.93, "r²SCAN": -4.7, "PBEsol": -4.65}, "η_in_HSE06": 0.45}, {"nucleus": "¹⁴N", "count": 1, "role": "the one with the most spin in HSE06", "place_Å": "-0.33 -0.14 -1.87", "neighbours": "1 N at 1.39 Å and 2 Si at 1.85 to 1.93 Å", "spin_on_each_atom": {"HSE06": 0.545, "DD-PBE0": 0.559, "r²SCAN": 0.535, "PBEsol": 0.481}, "spin_in_its_sphere_in_HSE06": {"s": 0.016, "p": 0.369}, "isotropic_a_MHz": {"HSE06": 27.2, "DD-PBE0": 29.8, "r²SCAN": 39.7, "PBEsol": 15.1}, "core's_part_of_a_in_HSE06_MHz": -29.2, "axial_b_MHz": {"HSE06": 29.1, "DD-PBE0": 29.9, "r²SCAN": 29.1, "PBEsol": 25.1}, "principal_values_in_HSE06_MHz": [85.5, -2.49, -1.36], "axis_of_b_in_HSE06": "0.93 0.31 -0.21", "quadrupole_coupling_eQVzz/h_MHz": {"HSE06": 3.78, "DD-PBE0": 3.75, "r²SCAN": 3.91, "PBEsol": 3.83}, "η_in_HSE06": 0.74}, {"nucleus": "¹⁴N", "count": 1, "place_Å": "-0.35 -0.71 -3.14", "from_the_nearest_atom_with_the_most_spin_Å": 1.39, "neighbours": "1 N at 1.39 Å and 2 Si at 1.79 to 1.89 Å", "spin_on_each_atom": {"HSE06": 0.335, "DD-PBE0": 0.333, "r²SCAN": 0.324, "PBEsol": 0.327}, "spin_in_its_sphere_in_HSE06": {"s": 0.009, "p": 0.217}, "isotropic_a_MHz": {"HSE06": 14.4, "DD-PBE0": 15.5, "r²SCAN": 21.1, "PBEsol": 8.68}, "core's_part_of_a_in_HSE06_MHz": -17.4, "axial_b_MHz": {"HSE06": 17.9, "DD-PBE0": 17.9, "r²SCAN": 17.4, "PBEsol": 16.6}, "principal_values_in_HSE06_MHz": [50.3, -3.65, -3.31], "axis_of_b_in_HSE06": "0.99 -0.12 0.00", "quadrupole_coupling_eQVzz/h_MHz": {"HSE06": 4.36, "DD-PBE0": 4.4, "r²SCAN": 4.51, "PBEsol": 4.17}, "η_in_HSE06": 0.77}, {"nucleus": "²⁹Si", "count": 1, "place_Å": "-1.09 -2.23 -4.00", "from_the_nearest_atom_with_the_most_spin_Å": 3.08, "neighbours": "1 O at 1.62 Å and 3 N at 1.70 to 1.89 Å", "spin_on_each_atom": {"HSE06": 0.018, "DD-PBE0": 0.017, "r²SCAN": 0.018, "PBEsol": 0.02}, "spin_in_its_sphere_in_HSE06": {"s": 0.003, "p": 0.005, "d": 0.003}, "isotropic_a_MHz": {"HSE06": -26.3, "DD-PBE0": -25.5, "r²SCAN": -28.6, "PBEsol": -30.3}, "axial_b_MHz": {"HSE06": -3.41, "DD-PBE0": -3.39, "r²SCAN": -3.48, "PBEsol": -3.41}, "principal_values_in_HSE06_MHz": [-33.1, -23.4, -22.3], "axis_of_b_in_HSE06": "0.01 0.88 0.48"}, {"nucleus": "¹⁷O", "count": 1, "place_Å": "-2.68 -1.94 -3.85", "from_the_nearest_atom_with_the_most_spin_Å": 3.56, "neighbours": "2 Si at 1.62 to 1.64 Å", "spin_on_each_atom": {"HSE06": 0.015, "DD-PBE0": 0.015, "r²SCAN": 0.018, "PBEsol": 0.021}, "spin_in_its_sphere_in_HSE06": {"s": 0.002, "p": 0.012}, "isotropic_a_MHz": {"HSE06": -17.6, "DD-PBE0": -17.2, "r²SCAN": -19.8, "PBEsol": -19.1}, "core's_part_of_a_in_HSE06_MHz": 1.68, "axial_b_MHz": {"HSE06": -2.69, "DD-PBE0": -2.55, "r²SCAN": -3.04, "PBEsol": -3.36}, "principal_values_in_HSE06_MHz": [-22.9, -14.9, -14.9], "axis_of_b_in_HSE06": "0.67 0.67 0.30", "quadrupole_coupling_eQVzz/h_MHz": {"HSE06": -5.77, "DD-PBE0": -5.81, "r²SCAN": -5.51, "PBEsol": -5.41}, "η_in_HSE06": 0.04}, {"nucleus": "¹⁷O", "count": 1, "place_Å": "-2.69 1.19 -1.53", "from_the_nearest_atom_with_the_most_spin_Å": 2.73, "neighbours": "2 Si at 1.62 to 1.64 Å", "spin_on_each_atom": {"HSE06": 0.014, "DD-PBE0": 0.013, "r²SCAN": 0.016, "PBEsol": 0.018}, "spin_in_its_sphere_in_HSE06": {"s": 0.002, "p": 0.01}, "isotropic_a_MHz": {"HSE06": -14.8, "DD-PBE0": -14.5, "r²SCAN": -16.6, "PBEsol": -16.1}, "core's_part_of_a_in_HSE06_MHz": 1.49, "axial_b_MHz": {"HSE06": -2.42, "DD-PBE0": -2.34, "r²SCAN": -2.76, "PBEsol": -2.79}, "principal_values_in_HSE06_MHz": [-19.6, -12.4, -12.2], "axis_of_b_in_HSE06": "-0.70 0.71 -0.01", "quadrupole_coupling_eQVzz/h_MHz": {"HSE06": -5.6, "DD-PBE0": -5.64, "r²SCAN": -5.33, "PBEsol": -5.25}, "η_in_HSE06": 0.22}, {"nucleus": "²⁹Si", "count": 1, "place_Å": "0.15 0.62 -4.21", "from_the_nearest_atom_with_the_most_spin_Å": 2.51, "neighbours": "1 O at 1.61 Å and 3 N at 1.69 to 1.79 Å", "spin_on_each_atom": {"HSE06": 0.012, "DD-PBE0": 0.012, "r²SCAN": 0.011, "PBEsol": 0.014}, "spin_in_its_sphere_in_HSE06": {"s": 0.001, "p": 0.001, "d": 0.005}, "isotropic_a_MHz": {"HSE06": -13.2, "DD-PBE0": -13.4, "r²SCAN": -13.1, "PBEsol": -12.6}, "axial_b_MHz": {"HSE06": -1.82, "DD-PBE0": -1.86, "r²SCAN": -1.79, "PBEsol": -1.56}, "principal_values_in_HSE06_MHz": [-16.9, -11.9, -10.9], "axis_of_b_in_HSE06": "-0.15 0.81 -0.56"}], "agreement_between_methods": {"about": "Each is against HSE06. The overlap is 1 − Σ|s − s′|/Σ(|s| + |s′|) over all atoms, and is 1 where their spins are the same. The counts and the mean are over the shells above that have a principal value of 5 MHz or more in HSE06, and the mean is of the changes' sizes, in the principal value whose axis lies nearest to that of HSE06's largest.", "DD-PBE0": {"overlap_of_the_atoms'_spins": 0.99, "shells_with_the_same_sign_of_a": "7 of 7", "same_strongest_shell": true, "mean_change_in_the_largest_principal_value_percent": 4}, "r²SCAN": {"overlap_of_the_atoms'_spins": 0.97, "shells_with_the_same_sign_of_a": "7 of 7", "same_strongest_shell": true, "mean_change_in_the_largest_principal_value_percent": 11}, "PBEsol": {"overlap_of_the_atoms'_spins": 0.93, "shells_with_the_same_sign_of_a": "7 of 7", "same_strongest_shell": true, "mean_change_in_the_largest_principal_value_percent": 15}}, "host_crystal": {"space_group": "Cmc2_1", "primitive_cell_Å": ["0.0000 0.0000 4.8559", "4.4423 2.7505 0.0000", "-4.4423 2.7505 0.0000"], "supercell_matrix": [[-2, 2, 1], [-2, -2, -1], [0, -2, 1]], "nearest_image_Å": 13.5}, "run_times": ["a rough start in PBEsol or PBEsol+U, an HSE06 relaxation, and the couplings in HSE06 and then in the three other methods, in VASP (159 atoms): 4,781 s on 16 vCPUs (AMD EPYC)."]}